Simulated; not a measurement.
{"formula": "La2Pd2Al", "space_group": "C2/c", "property": "orbital make-up of the electronic states", "method": {"name": "r²SCAN, with Löwdin's projections of the states", "program": "our DFT code", "known_error": "In our tests on 61 crystals, our DFT code and VASP agreed within 0.05 eV on a centre and 1 point on a share nine times in ten, but another choice of orbitals often changes a share by 10 to 60% of itself, and typically moves a centre by 0.1 eV, or by 0.3 for an early metal's d and 0.7 for a metal's p."}, "notes": ["Our DFT code projects the states on free atoms' orbitals, made orthogonal by Löwdin's method, and our own script averages over energy, so counts and shares are approximate.", "A shell's centre is the mean energy of the middle 80% of its filled states, over all its element's atoms, and its marks are the means around their 10% and 90% points. Its count includes its share of the bonds, so a formally empty shell has one too.", "Energies are from the Fermi level, and states are counted down to −12 eV, or −17 for La 5d and Al 3p. A shell may have gaps between its marks, so its centre is a mean and needn't be a level. Weight in a distant band can pull a mark far out, and the centre too.", "Densities of states are of both spins, and are converged to about 5%, except beside narrow peaks and in dips. Those at the Fermi level are averaged over about 0.1 eV, so beside a steep edge they take in its tail.", "The rest of the states lies in shells that aren't named, such as most elements' outer s, or in no orbital, as between the atoms. Most metals' empty p shells aren't projected on, so their neighbours' counts and shares take in part of that weight.", "The d shell of La is wide enough to take in part of the neighbours' states, so its weight in the filled states and at the Fermi level can be too high.", "The f shell of La is empty in the free atom, so its count is mixed in from other states, and its weight in the filled states and at the Fermi level depends much on the projection."], "caution": "The crystal's structure or ground state is in some doubt; see the notes after the results.", "structure": {"cell": {"a": 10.074, "b": 5.777, "c": 8.264, "beta": 104.93}, "sites": [["La", "8f", 0.1489, 0.1466, 0.1496], ["Pd", "8f", 0.1286, 0.3703, 0.5017], ["Al", "4e", 0, 0.648, 0.25]], "relaxed_in": "r²SCAN", "starting_structure": "a calculated one from the Alexandria database"}, "values": {"filled_shells": {"La 5d": {"electrons_per_atom": 2.1, "centre_eV": -2.18, "lower_mark_eV": -4.8, "upper_mark_eV": -0.3}, "La 4f": {"electrons_per_atom": 0.2, "centre_eV": -1.96, "lower_mark_eV": -4.0, "upper_mark_eV": -0.2}, "Pd 4d": {"electrons_per_atom": 9.2, "centre_eV": -3.5, "lower_mark_eV": -4.4, "upper_mark_eV": -2.4}, "Al 3p": {"electrons_per_atom": 2.1, "centre_eV": -2.06, "lower_mark_eV": -4.3, "upper_mark_eV": -0.3}}, "states_at_the_fermi_level_per_eV_per_atom": 0.64, "mean_states_per_eV_per_atom_in_ranges_from_the_fermi_level": {"−1.5 to 0 eV": 0.58, "−0.3 to 0 eV": 0.6, "0 to 0.3 eV": 0.63, "0 to 1.5 eV": 0.97}, "shares_at_the_fermi_level_percent": {"La 5d": 51, "Al 3p": 20, "Pd 4d": 10, "La 4f": 6, "the rest": 12}, "states_at_the_fermi_level_per_eV_per_atom_of_its_element": {"La 5d": 0.82, "La 4f": 0.098, "Pd 4d": 0.17, "Al 3p": 0.63}}, "ground_state": {"method": "r²SCAN", "program": "our DFT code", "energy_above_hull_meV_per_atom": 16, "magnetic_order": "none"}, "notes_on_the_results": {"notes": ["Within 1.5 eV of the Fermi level the density of states, per eV and atom and averaged over about 0.1 eV, is highest (1.21) at +0.85 eV. Within 1.5 eV of the Fermi level it is lowest (0.31) at the lower end of that range.", "The remaining notes are on the crystal's structure and ground state.", "Learned potentials relaxed some other structures of this formula and put them higher, and DFT didn't calculate them, so one may still be lower."]}, "run_times": {"this_property": ["Our DFT code, r²SCAN single point with density of states (10 atoms, 245 k-points, 1,764-point k-mesh for the density of states): 35 s on 16 vCPUs (AMD EPYC)."]}}